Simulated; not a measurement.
{"material": "amorphous Ge₄₇Ag₁₇Te₃₁Se₅", "family": "selector and phase-change alloys", "design": {"base": "Ge", "second": "Se", "second_percent": 5, "third": "Te", "third_percent": 31, "fourth": "Ag", "fourth_percent": 17}, "nominal_atomic_percent": {"Ag": 17.0, "Ge": 47.0, "Se": 5.0, "Te": 31.0}, "method": "One cell of this glass, which learned potentials quenched from the melt and DFT then relaxed. One cell's values scatter about the glass's. The melts were cooled under a load, which was chosen to bring six trial glasses near their measured densities. So fast a quench leaves more disorder than a real glass has, and the composition may really crystallise or unmix. VASP then calculated the cells in r²SCAN+rVV10 at one k-point, without spin. A cell counts as relaxed if no force is over 0.15 eV/Å. A learned potential proposes how the ions follow a strain or a field, and directions in which it slides are pinned. That can leave one cell's modulus a fifth too high. The moduli are Voigt's averages, an upper bound. Neighbours are counted within 0.4 Å of the sum of their covalent radii but not across four-membered rings, and their means are over the atoms. The mean bond length averages each kind of bond's median. The formation energy is from the elements' crystals and molecules, whose runs had their own cutoff and k-meshes, with no correction. The electrons' responses are plain r²SCAN's. The spectrum is of independent electrons on a finer mesh, with the empty bands raised by HSE06's shift. Tauc's line is fitted where α is 100,000 to 400,000 per cm. The index is at 1550 nm, from that spectrum alone. The index leaves out the defects' absorption, below the Tauc gap or under 0.25 eV in r²SCAN. A nearly gapless cell's index can be a fifth from the others'.", "check_against_measurements": {"summary": "Against measurements on chalcogenide films and glasses, this method's mean error, and its root-mean-square error in a change, were: density 3% low and 4% (32 cases, and 1 with no value); Young's modulus 14% low and 20% (32 cases); index 7% high and 11% (18 cases); dielectric constant κ 4% high and 24% (8 cases, and 2 with no value); Tauc gap 22% low and 29% (27 cases). Over amorphous materials of all sorts, they were 1% high and 2% for 50 bond lengths, and 1% high and 13% for 53 coordination numbers. Between like materials the Tauc gap did no better than predicting no change. There were too few cases to judge dielectric constant κ. No formation energy or thermal conductivity was compared.", "properties": {"density": {"bar": "met", "least_change_taken_as_resolved": "10%"}, "Young's modulus": {"bar": "missed, with an error in a change of 20%, against a bar of 13% and 44% for predicting no change", "least_change_taken_as_resolved": "22%"}, "refractive index": {"bar": "missed, with an error in a change of 11%, against a bar of 3.5% and 22% for predicting no change", "least_change_taken_as_resolved": "13%"}, "mean bond length": {"bar": "missed, with an error in a change of 2.7% among films, against a bar of 2% and 22% for predicting no change", "least_change_taken_as_resolved": "4%"}, "mean coordination number": {"bar": "missed, with an error in a change of 13% (15% among films), against a bar of 10% and 69% for predicting no change", "least_change_taken_as_resolved": "17%"}}, "failed": {"Tauc gap, between like materials": "an error in a change of 29%, against a bar of 9% and 24% for predicting no change"}}, "atoms_in_the_cell": {"Ag": 16, "Ge": 45, "Se": 5, "Te": 30}, "density_g_per_cm3": 6.118, "youngs_modulus_gpa": 47.368, "mean_coordination": 4.083, "mean_bond_length_angstrom": 2.696, "formation_energy_ev_per_atom": 0.071, "bulk_modulus_gpa": 39.789, "shear_modulus_gpa": 18.196, "failures": [], "structure_from_the_learned_potential": {"cubic_cell_side_angstrom": 13.473, "positions_angstrom": {"Ag": [[0.38, 12.199, 11.895], [12.782, 7.018, 3.25], [12.175, 2.242, 1.391], [7.662, 10.273, 0.839], [12.188, 8.595, 8.43], [2.758, 7.263, 1.518], [7.487, 1.914, 0.414], [11.643, 0.214, 12.914], [0.858, 9.529, 12.634], [11.838, 9.722, 2.865], [1.064, 0.936, 0.67], [7.661, 12.988, 4.933], [5.093, 0.993, 12.587], [3.232, 6.527, 10.165], [3.757, 3.859, 9.378], [1.856, 5.367, 7.666]], "Ge": [[7.981, 1.049, 11.456], [5.573, 0.941, 5.96], [7.344, 5.374, 5.545], [6.985, 8.849, 2.83], [1.248, 1.726, 4.686], [5.349, 11.848, 7.603], [11.133, 11.637, 5.87], [6.098, 12.574, 0.47], [9.088, 8.601, 10.397], [5.182, 6.376, 6.457], [2.341, 5.036, 0.183], [6.613, 2.497, 2.808], [7.558, 6.43, 3.281], [1.862, 5.698, 3.589], [12.261, 7.927, 12.581], [5.75, 5.573, 13.147], [3.983, 10.269, 10.814], [9.202, 5.74, 7.2], [12.375, 3.381, 12.494], [9.044, 3.695, 8.629], [9.173, 5.448, 1.62], [9.909, 10.828, 11.003], [1.175, 3.665, 9.591], [11.373, 6.939, 6.624], [3.238, 10.567, 5.824], [7.843, 12.171, 10.719], [4.209, 10.903, 3.555], [12.147, 13.15, 2.062], [10.886, 0.443, 6.883], [7.073, 2.844, 5.316], [6.139, 10.861, 11.98], [13.103, 10.288, 6.696], [0.804, 9.147, 1.994], [3.884, 8.538, 7.067], [12.447, 0.741, 8.892], [2.227, 11.863, 10.027], [9.214, 2.328, 6.541], [1.69, 11.544, 7.538], [2.207, 11.186, 2.239], [12.701, 11.098, 0.597], [4.03, 1.834, 7.817], [5.955, 12.598, 3.007], [10.839, 3.414, 10.38], [9.394, 9.827, 6.313], [10.876, 3.563, 5.089]], "Se": [[4.57, 8.534, 3.114], [5.27, 9.555, 8.85], [12.404, 3.367, 8.473], [12.126, 1.478, 4.96], [10.427, 0.993, 10.671]], "Te": [[11.046, 6.891, 10.427], [1.127, 8.968, 4.818], [7.119, 8.296, 12.093], [3.421, 4.542, 5.583], [1.278, 3.45, 2.039], [4.122, 3.535, 12.258], [5.645, 5.841, 8.972], [9.878, 3.142, 2.659], [13.056, 5.177, 5.422], [1.555, 0.756, 7.252], [10.232, 8.005, 4.442], [5.472, 4.95, 2.36], [0.559, 5.395, 11.633], [3.243, 8.264, 12.295], [0.729, 1.641, 11.354], [4.424, 13.426, 9.752], [2.905, 12.459, 0.073], [12.151, 11.12, 9.759], [6.864, 2.718, 9.666], [0.691, 12.661, 3.822], [8.907, 12.958, 0.54], [7.015, 10.069, 5.233], [8.223, 4.462, 12.842], [11.67, 6.049, 0.931], [4.263, 1.18, 3.585], [8.146, 8.065, 8.015], [7.979, 12.236, 8.07], [10.066, 12.036, 3.458], [1.657, 8.002, 8.404], [10.446, 9.79, 13.426]]}}, "structure_relaxed_by_dft": {"cubic_cell_side_angstrom": 13.575, "positions_angstrom": {"Ag": [[0.313, 12.191, 11.885], [0.074, 6.592, 3.054], [12.294, 2.34, 1.33], [7.791, 10.729, 1.02], [12.325, 8.563, 8.607], [2.136, 7.419, 1.345], [7.711, 2.083, 0.655], [11.705, 0.187, 12.929], [1.002, 9.461, 12.848], [11.726, 9.839, 2.913], [0.798, 0.702, 0.369], [7.586, 12.859, 5.017], [5.36, 1.358, 12.745], [3.399, 6.647, 10.346], [3.628, 3.993, 9.153], [1.619, 5.401, 7.504]], "Ge": [[8.161, 1.078, 11.709], [5.819, 0.996, 5.997], [7.356, 5.541, 5.584], [7.127, 9.132, 2.915], [1.121, 1.701, 4.778], [5.314, 11.94, 7.775], [11.273, 11.832, 5.901], [5.67, 12.739, 0.356], [9.101, 8.625, 10.649], [5.149, 6.509, 6.486], [2.332, 5.031, 0.037], [6.459, 2.581, 2.843], [8.137, 6.876, 3.576], [2.719, 5.376, 3.113], [12.37, 8.03, 12.743], [5.67, 5.729, 13.294], [4.019, 10.346, 10.9], [9.145, 5.794, 7.351], [12.547, 3.163, 12.434], [9.016, 3.698, 8.725], [9.358, 5.59, 1.736], [9.921, 10.894, 11.151], [1.101, 3.772, 9.552], [11.443, 6.818, 6.819], [3.07, 10.567, 5.72], [7.899, 12.309, 10.884], [4.237, 10.908, 3.505], [12.184, 13.27, 2.008], [10.852, 0.486, 6.996], [7.148, 3.03, 5.265], [6.189, 11.002, 12.09], [13.099, 10.324, 6.81], [0.551, 9.363, 2.079], [3.812, 8.632, 7.123], [12.53, 0.722, 8.907], [2.185, 11.852, 10.045], [9.251, 2.473, 6.561], [1.657, 11.628, 7.503], [2.192, 11.263, 2.224], [12.859, 11.213, 0.529], [4.305, 1.788, 7.974], [5.991, 12.647, 2.92], [10.859, 3.419, 10.447], [9.47, 9.999, 6.509], [11.039, 3.608, 5.16]], "Se": [[4.725, 8.576, 2.968], [5.274, 9.572, 8.906], [12.422, 3.373, 8.525], [12.135, 1.41, 5.016], [10.561, 0.949, 10.663]], "Te": [[11.082, 6.954, 10.637], [0.999, 8.982, 4.897], [7.142, 8.424, 12.408], [3.47, 4.596, 5.669], [1.521, 3.207, 1.825], [4.162, 3.721, 12.097], [5.63, 5.849, 8.958], [10.052, 3.222, 2.716], [13.168, 5.197, 5.416], [1.673, 0.74, 7.283], [10.397, 8.075, 4.644], [5.417, 5.055, 2.419], [0.456, 5.34, 11.67], [3.485, 8.336, 12.495], [0.836, 1.626, 11.179], [4.44, 13.432, 9.91], [2.924, 12.453, 13.575], [12.152, 11.217, 9.893], [6.871, 2.507, 9.608], [0.684, 12.729, 3.832], [9.128, 13.231, 0.634], [7.041, 10.082, 5.42], [8.227, 4.663, 13.094], [11.843, 6.1, 0.975], [4.306, 1.134, 3.712], [8.257, 8.132, 8.204], [7.988, 12.223, 8.219], [10.082, 12.082, 3.596], [1.681, 7.921, 8.575], [10.551, 9.879, 0.028]]}}, "run_times": ["melt and quench on the learned potential PET-MAD-S 1.6 (with VASP's single points, to correct its pressure), 6 runs (96 to 104 atoms): 4,524 to 7,435 s each on 4 vCPUs (AMD EPYC).", "r²SCAN+rVV10 relaxation in VASP, 6 runs (96 to 104 atoms): 694 to 2,721 s each on 16 vCPUs (AMD EPYC, Intel Xeon).", "a step, with no result, 4 runs: 97 to 210 s each on 16 vCPUs (AMD EPYC).", "r²SCAN+rVV10 elastic constants in VASP, 6 runs (96 to 104 atoms): 829 to 1,594 s each on 16 vCPUs (AMD EPYC, Intel Xeon).", "HSE06 levels in VASP, 4 runs (96 to 104 atoms): 153 to 287 s each on 16 vCPUs (AMD EPYC, Intel Xeon).", "r²SCAN optical spectrum in VASP, 4 runs (96 to 104 atoms): 574 to 862 s each on 16 vCPUs (AMD EPYC, Intel Xeon)."]}